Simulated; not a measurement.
{"material": "a (100) superlattice of rutile TiO₂ and GeO₂, with 1 and 3 planes of cations in turn, stress-free", "wanted": "its energy against competing phases", "series": ["a (100) superlattice of rutile TiO₂ and another oxide, with 1 and 3 planes of cations in turn, stress-free: that oxide changes", "a (hkl) superlattice of rutile TiO₂ and GeO₂, with 1 and 3 planes of cations in turn, stress-free: the layers' plane changes", "a (100) superlattice of rutile TiO₂ and GeO₂, stress-free: the number of planes of each changes"], "method": "Plane-wave PAW DFT in VASP 6.6.1 (a patched build, r10), at 0 K and without spin, in a neutral periodic cell, Ti₂Ge₆O₁₆. It has a cutoff of 600 eV, mostly the GW potentials, a correction for Pulay stress, and 12 k-points, moved a quarter of a step off Γ. The learned potential PET-MAD searched for distortions from 34 shaken starts, and PBEsol relaxed its lowest minimum. Each functional relaxed the atoms and the lattice itself, and went on downhill wherever a vibration at Γ was unstable, alone or with a strain, whose stiffness was taken from the learned potential. So only distortions with this cell's period were tried. Each other phase has its own search and relaxations, in a cell and on a k-mesh of its own. HSE06's energies are for the r²SCAN+rVV10 structures, as PBEsol's on a fine k-mesh plus the hybrid's change from it on a coarse one.", "definitions": "A formula unit is that of the undoped host, TiO₂, with its share of any added or missing atoms. Energies have no zero-point or thermal part, and no surfaces. A cell's framework is the bonds of the cations on Ti's sites, up to 1.3 times each one's mean length. The cell counts as its phase while it keeps most of the ideal framework's bonds, gains few others, and keeps roughly its shape, so it may be tilted, distorted, or rebuilt around a dopant. Coordinations are Hoppe's effective ones. Other compounds of these elements, which weren't tried, may lie lower.", "known_errors": ["Against measurements, where the first method is judged by marks that were set beforehand.", "The enthalpy from undoped rutile to anatase, brookite and α-PbO₂-type TiO₂, in r²SCAN+rVV10, PBEsol, the LDA and HSE06: 3 changes are off by 169%, 287%, 240% and 305% of their mean size (mark 50%); the sign is right in 0, 0, 0 and 0 of 3 (mark 100%). That misses.", "No superlattice has a check against measurements.", "No energy of splitting has a check against measurements.", "In four cases, finer k-meshes moved these energies by up to 1.5 meV per formula unit (6% of that difference), and HSE06's by up to 4 meV (1% of that one).", "The learned potential slightly favours polar forms. Of the first 135 cells that were searched again from another seed, two ended lower, by 1 and 4 meV per formula unit. "], "a_formula_unit_could_split_into": {"rutile TiO₂": 0.25, "rutile GeO₂": 0.75}, "its energy over the compounds into which it could split, in meV per formula unit": {"r²SCAN+rVV10": 12.1, "PBEsol": 3.5, "LDA": 5.0, "HSE06": 15.1, "methods_agree_on_the_sign": "yes"}, "each_phase_in_r²SCAN+rVV10": {"rutile": {"space_group": "P2/m", "a_b_c_A": [4.461, 4.457, 2.885], "volume_per_formula_unit_A3": 28.69, "mean_bond_A_and_coordination": {"Ti": [1.941, 6.0], "Ge": [1.892, 6.0]}, "framework's_bonds": {"ideal": 48, "lost": 0, "new": 0}, "largest_shift_from_an_ideal_site_A": 0.06, "HSE06_gap_eV": 3.13}, "rutile TiO₂": {"space_group": "P4_2/mnm", "a_b_c_A": [4.584, 4.584, 2.951], "volume_per_formula_unit_A3": 31.0, "mean_bond_A_and_coordination": {"Ti": [1.954, 6.0]}, "framework's_bonds": {"ideal": 48, "lost": 0, "new": 0}, "largest_shift_from_an_ideal_site_A": 0.0, "HSE06_gap_eV": 3.4}, "rutile GeO₂": {"space_group": "P4_2/mnm", "a_b_c_A": [4.404, 4.404, 2.875], "volume_per_formula_unit_A3": 27.87, "mean_bond_A_and_coordination": {"Ge": [1.887, 6.0]}, "framework's_bonds": {"ideal": 48, "lost": 0, "new": 0}, "largest_shift_from_an_ideal_site_A": 0.0, "HSE06_gap_eV": 3.77}}, "run_times": ["a search with the learned potential PET-MAD, 3 runs (24 atoms): 45 to 63 s each on 16 vCPUs (AMD EPYC).", "PBEsol relaxation in VASP, 8 runs (24 atoms): 130 to 577 s each on 16 vCPUs (AMD EPYC, Intel Xeon).", "PBEsol forces on displaced atoms in VASP, 11 runs (24 atoms): 512 to 931 s each on 16 vCPUs (AMD EPYC, Intel Xeon).", "r²SCAN+rVV10 relaxation in VASP, 7 runs (24 atoms): 797 to 1,492 s each on 16 vCPUs (AMD EPYC, Intel Xeon).", "PBEsol permittivity and Born charges by perturbation theory in VASP, 4 runs (24 atoms): 937 to 1,226 s each on 16 vCPUs (AMD EPYC).", "r²SCAN+rVV10 forces on displaced atoms in VASP, 6 runs (24 atoms): 676 to 1,352 s each on 16 vCPUs (AMD EPYC, Intel Xeon).", "r²SCAN+rVV10 forces on a crystal that slides across the grid in VASP, 5 runs (24 atoms): 154 to 314 s each on 16 vCPUs (AMD EPYC, Intel Xeon).", "r²SCAN+rVV10 relaxation under constant forces in VASP (24 atoms): 709 s on 16 vCPUs (Intel Xeon).", "r²SCAN+rVV10 levels on a fine mesh in VASP (24 atoms): 640 s on 16 vCPUs (AMD EPYC).", "PBEsol relaxation under constant forces in VASP (24 atoms): 174 s on 16 vCPUs (AMD EPYC).", "PBEsol levels on a fine mesh in VASP, 4 runs (24 atoms): 126 to 342 s each on 16 vCPUs (AMD EPYC, Intel Xeon).", "LDA relaxation in VASP, 3 runs (24 atoms): 181 to 877 s each on 16 vCPUs (AMD EPYC, Intel Xeon).", "LDA forces on displaced atoms in VASP, 3 runs (24 atoms): 286 to 549 s each on 16 vCPUs (AMD EPYC, Intel Xeon).", "LDA permittivity and Born charges by perturbation theory in VASP (24 atoms): 1,995 s on 16 vCPUs (Intel Xeon).", "LDA relaxation under constant forces in VASP (24 atoms): 146 s on 16 vCPUs (AMD EPYC).", "LDA levels on a fine mesh in VASP (24 atoms): 328 s on 16 vCPUs (AMD EPYC).", "HSE06 single point in VASP, 3 runs (24 atoms): 557 to 845 s each on 32 vCPUs (AMD EPYC, Intel Xeon).", "dielectric-dependent hybrid single point in VASP (24 atoms): 1,063 s on 32 vCPUs (AMD EPYC)."]}